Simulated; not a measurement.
{"formula": "Bi2O3(SeO4)", "space_group": "P1", "property": "band gap and magnetic moments under pressure", "method": {"name": "r²SCAN, from cells of slightly less and more volume with the shape and atoms relaxed, at 0 K", "program": "dft", "known_error": "In our tests of r²SCAN on nine mostly stiff crystals without moments, the gap's dE/d ln V was on average 1.0 eV from the measured one and its dE/dP 7 meV per GPa, though a soft crystal's error per GPa can be many times that, and those tests say nothing of a magnet's slopes."}, "notes": ["The slopes leave out spin–orbit coupling, which can change them.", "The remaining notes are on the crystal's structure and ground state.", "Where the moments lie on non-metals, the gap in r²SCAN can be far narrower than a hybrid functional's.", "r²SCAN can choose the wrong magnetic order, or give one to a crystal that really has none."], "caution": "Some of these results are doubtful; see the notes after them.", "values": {"gap_slope_with_pressure_meV_per_GPa": -16.7, "gap_slope_with_log_volume_eV": 0.8, "least_direct_gap_slope_with_log_volume_eV": 1.45, "log_moment_slope_with_log_volume": 0.1, "hydrostatic_bulk_modulus_GPa": 47.9}, "structure": {"cell": {"a": 5.902, "b": 8.002, "c": 12.654, "alpha": 89.99, "beta": 90, "gamma": 77.17}, "sites": [["Bi", "1a", 0, 0, 0], ["Bi", "1a", 0.0547, 0.2858, 0.2572], ["Bi", "1a", 0.1538, 0.6873, 0.7573], ["Bi", "1a", 0.2127, 0.9711, 0.4995], ["Bi", "1a", 0.5076, 0.9957, 0.735], ["Bi", "1a", 0.5641, 0.3025, 0.4725], ["Bi", "1a", 0.6445, 0.6706, 0.9725], ["Bi", "1a", 0.7015, 0.9767, 0.2348], ["Se", "1a", 0.3519, 0.3005, 0.9511], ["Se", "1a", 0.4114, 0.6257, 0.2307], ["Se", "1a", 0.7993, 0.3457, 0.7308], ["Se", "1a", 0.8584, 0.6722, 0.4507], ["O", "1a", 0.0338, 0.3225, 0.6574], ["O", "1a", 0.0804, 0.6677, 0.5286], ["O", "1a", 0.1312, 0.3017, 0.0293], ["O", "1a", 0.178, 0.6491, 0.1562], ["O", "1a", 0.2267, 0.9078, 0.6715], ["O", "1a", 0.2951, 0.1791, 0.8478], ["O", "1a", 0.3074, 0.1627, 0.3751], ["O", "1a", 0.3079, 0.8096, 0.0436], ["O", "1a", 0.35, 0.4949, 0.9076], ["O", "1a", 0.3598, 0.51, 0.3308], ["O", "1a", 0.418, 0.1702, 0.2008], ["O", "1a", 0.4195, 0.8202, 0.8491], ["O", "1a", 0.4439, 0.8166, 0.2801], ["O", "1a", 0.4594, 0.1013, 0.5802], ["O", "1a", 0.5615, 0.4323, 0.666], ["O", "1a", 0.6027, 0.2213, 0.0044], ["O", "1a", 0.6091, 0.752, 0.5052], ["O", "1a", 0.6496, 0.5386, 0.1664], ["O", "1a", 0.7533, 0.8698, 0.0804], ["O", "1a", 0.7676, 0.1535, 0.7789], ["O", "1a", 0.7882, 0.1529, 0.3489], ["O", "1a", 0.7898, 0.8003, 0.7007], ["O", "1a", 0.8475, 0.4609, 0.8318], ["O", "1a", 0.8553, 0.4798, 0.4055], ["O", "1a", 0.9009, 0.8105, 0.8749], ["O", "1a", 0.9082, 0.1681, 0.5385], ["O", "1a", 0.9155, 0.795, 0.3481], ["O", "1a", 0.9811, 0.0658, 0.1714]], "relaxed_in": "r²SCAN", "starting_structure": "a calculated one from the Materials Project"}, "ground_state": {"method": "r²SCAN", "program": "dft", "energy_above_hull_meV_per_atom": 201, "band_gap_eV": 0.9, "band_gap_with_spin_orbit_eV": 0.87, "magnetic_order": "ferrimagnetic", "kind_of_order_is_decided_in_this_method": false}, "notes_on_the_results": {"notes": ["With 2% less and more volume (steps of 0.02 in ln V), and the shape and atoms relaxed, in the same magnetic order, the pressure changes by +1.02 and −0.89 GPa, which is a bulk modulus of 47.9 GPa. Each 1% of volume changes a by 0.36%, b by 0.26% and c by 0.32%, and the angles too.", "The r²SCAN gap changes by −16 meV when squeezed and by +16 meV when stretched, so dE/d ln V is 0.80 eV and dE/dP is −16.7 meV per GPa.", "The least direct gap changes by −31 meV when squeezed and by +27 meV when stretched, so its dE/d ln V is 1.45 eV and its dE/dP is −30.4 meV per GPa.", "The integral of the spin density's size, which is 0.12 μB per atom, changes by −0.20% when squeezed and by +0.22% when stretched, so d ln m/d ln V is 0.10. The net moment doesn't change.", "A slope of under 1 eV in the volume is within the method's error, so even its sign is unsure.", "The remaining notes are on the crystal's structure and ground state.", "The crystal's structure is within 0.1 Å of space group P2_1.", "The crystal's relaxation began in space group P2_1/c with 40 atoms in the primitive cell, and didn't keep that symmetry.", "Started from a learned potential's guess instead, DFT relaxes the crystal into another form, with space group P2_1/c and 14.99 Å³ per atom, which is 108 meV per atom lower.", "Another structure of this formula, one from the Materials Project in space group P2_1/c, lies 117 meV per atom below the crystal.", "The magnetic order is undecided, since a start with parallel spins from this structure ends lower.", "Against the structure on which the magnetic orders were first compared, the lowest one's relaxation shifts atoms by up to 0.54 Å.", "Relaxed from the crystal's structure, a start with parallel spins ends as low or lower, so the magnetic order is in doubt."]}, "run_times": {"this_property": ["r²SCAN relaxation in a fixed cell, 11 runs (40 atoms, 80 k-points, spin-polarised): from 1.8 min (1 step) to 19 min (12 steps) on 16 vCPUs, summing to 1.9 h.", "r²SCAN single point with band energies, 3 runs (40 atoms, 80 k-points, spin-polarised): from 1.9 min to 3.8 min (both of those: bands at 37 k-points) on 16 vCPUs, summing to 7.5 min.", "Together these used 32 vCPU-hours."]}}